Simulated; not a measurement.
{"formula": "Cs4Mo5O15(P2O7)", "space_group": "C222_1", "property": "orbital make-up of the electronic states", "method": {"name": "r²SCAN, with Löwdin's projections of the states", "program": "our DFT code", "known_error": "In our tests on 61 crystals, our DFT code and VASP agreed within 0.05 eV on a centre and 1 point on a share nine times in ten, but another choice of orbitals often changes a share by 10 to 60% of itself, and typically moves a centre by 0.1 eV, or by 0.3 for an early metal's d and 0.7 for a metal's p."}, "notes": ["Our DFT code projects the states on free atoms' orbitals, made orthogonal by Löwdin's method, and our own script averages over energy, so counts and shares are approximate.", "A shell's centre is the mean energy of the middle 80% of its filled states, over all its element's atoms, and its marks are the means around their 10% and 90% points. Its count includes its share of the bonds, so a formally empty shell has one too.", "What a shell has below the lowest energy that is counted, as in the 2s bands of N, O and F, is left out, so its count can be short.", "Energies are from the valence-band top, and states are counted down to −12 eV, or −17 for Cs 5p. A shell may have gaps between its marks, so its centre is a mean and needn't be a level. Weight in a distant band can pull a mark far out, and the centre too.", "The shares of the highest filled and the lowest empty state are means over any states that are degenerate with them. Those within 0.3 eV can differ, since a flatter band nearby can outweigh that state.", "The rest of the states lies in shells that aren't named, such as most elements' outer s, or in no orbital, as between the atoms. Most metals' empty p shells aren't projected on, so their neighbours' counts and shares take in part of that weight.", "The empty d shell of Cs isn't projected on, so the other atoms' shares take in part of that weight.", "These states are calculated without spin–orbit coupling, which would split Cs 5p.", "The remaining notes are on the crystal's structure and ground state.", "In a wide-gap oxide of Ti, V, Nb, Ta, Mo or W, the gap in r²SCAN is typically 0 to 15% below the measured edge of absorption, by our tests."], "values": {"filled_shells": {"Cs 5p": {"electrons_per_atom": 6.0, "centre_eV": -5.53, "lower_mark_eV": -5.8, "upper_mark_eV": -4.3}, "Mo 4d": {"electrons_per_atom": 3.4, "centre_eV": -3.56, "lower_mark_eV": -5.4, "upper_mark_eV": -2.4}, "P 3p": {"electrons_per_atom": 1.1, "centre_eV": -5.12, "lower_mark_eV": -8.6, "upper_mark_eV": -2.1}, "O 2p": {"electrons_per_atom": 4.8, "centre_eV": -2.13, "lower_mark_eV": -5.1, "upper_mark_eV": -0.4}}, "shares_within_0.3_eV_of_the_valence_band_top_percent": {"O 2p": 97, "the rest": 2}, "shares_within_0.3_eV_of_the_conduction_band_bottom_percent": {"Mo 4d": 62, "O 2p": 33, "the rest": 5}, "shares_of_the_highest_filled_state_percent": {"O 2p": 98, "the rest": 2}, "shares_of_the_lowest_empty_state_percent": {"Mo 4d": 62, "O 2p": 34, "the rest": 4}}, "structure": {"cell": {"a": 6.647, "b": 20.632, "c": 18.078}, "sites": [["Cs", "4a", 0.0268, 0, 0], ["Cs", "4b", 0, 0.0892, 0.25], ["Cs", "8c", 0.0167, 0.269, 0.9028], ["Mo", "4b", 0, 0.2714, 0.25], ["Mo", "8c", 0.0095, 0.4773, 0.6468], ["Mo", "8c", 0.0589, 0.3645, 0.0968], ["P", "8c", 0.219, 0.0886, 0.7633], ["O", "4b", 0, 0.5421, 0.25], ["O", "4b", 0, 0.8812, 0.25], ["O", "8c", 0.037, 0.4512, 0.4192], ["O", "8c", 0.1208, 0.3224, 0.4515], ["O", "8c", 0.1467, 0.2976, 0.1641], ["O", "8c", 0.1687, 0.3564, 0.302], ["O", "8c", 0.1745, 0.4208, 0.6133], ["O", "8c", 0.1765, 0.2193, 0.2859], ["O", "8c", 0.1898, 0.4273, 0.1875], ["O", "8c", 0.2022, 0.0292, 0.8109], ["O", "8c", 0.2193, 0.4468, 0.8795], ["O", "8c", 0.2336, 0.1379, 0.5409]], "relaxed_in": "r²SCAN", "starting_structure": "a measured one from the Crystallography Open Database"}, "ground_state": {"method": "r²SCAN", "program": "our DFT code", "energy_above_hull_meV_per_atom": 0, "magnetic_order": "none"}, "notes_on_the_results": {"notes": ["The highest energy at which Cs 5p holds most of the states is −5.29 eV, with no empty range between that and the next filled states."]}, "run_times": {"this_property": ["Our DFT code, r²SCAN single point with density of states (66 atoms, 48 k-points, 243-point k-mesh for the density of states): 13 min on 16 vCPUs (Intel Xeon)."]}}